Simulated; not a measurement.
{"formula": "NaCuMnCl6", "space_group": "P312", "property": "band gap", "method": {"name": "HSE06, without phonons or spin–orbit coupling", "program": "dft", "known_error": "In our tests on 44 magnetic insulators of 3d metals, HSE06 missed the measured gap, mostly an edge of absorption, by 0.7 eV on average, and was usually too wide."}, "notes": ["The least direct gap is taken within one spin.", "HSE06's band edges were sought on its k-mesh, at points where the ground state's bands lie at or near their edges, and where its own levels pointed to a narrower gap. So a place that symmetry doesn't fix is usually taken from those bands, and is only rough.", "HSE06 can hold up moments and open a false gap in a compound that is really a metal, as many with one d electron or a mixed valence are.", "Coordinates of k are in the reciprocal axes of the conventional cell.", "The remaining notes are on the crystal's structure and ground state.", "r²SCAN binds monovalent Cu in halides too weakly against divalent Cu and the metal, by 0.3 to 0.5 eV for each Cu atom in our tests against measurement. So it makes the real CuCl, CuBr and CuI unstable, and halides with less Cu too stable.", "r²SCAN+U can choose the wrong magnetic order, or give one to a crystal that really has none."], "caution": "The crystal's structure or ground state is in some doubt; see the notes after the results.", "values": {"band_gap_eV": 0.59, "gap_type": "indirect", "valence_top_at": "A", "conduction_bottom_at": "near k = (0.67, −0.33, 0.33)", "least_direct_gap_eV": 0.78, "least_direct_gap_at": "near k = (0.17, 0.16, 0.37)", "sizes_of_the_largest_moments_within_atomic_spheres_μB": {"Mn": 4.39, "Cu": 0.82, "Cl": 0.12}}, "structure": {"cell": {"a": 6.277, "c": 6.107}, "sites": [["Na", "1a", 0, 0, 0], ["Cu", "1d", "1/3", "2/3", 0.5], ["Mn", "1f", "2/3", "1/3", 0.5], ["Cl", "6l", 0.3575, -0.0136, 0.7242]], "relaxed_in": "r²SCAN+U (U = 1.7 eV on Mn)", "starting_structure": "a calculated one from the Alexandria database"}, "ground_state": {"method": "r²SCAN+U", "program": "dft", "energy_above_hull_meV_per_atom": 38, "band_gap_eV": 0.0, "magnetic_order": "ferrimagnetic", "kind_of_order_is_decided_in_this_method": false}, "notes_on_the_results": {"notes": ["Both edges belong to the majority spin.", "The structure was relaxed as a metal's, since r²SCAN+U leaves it no gap.", "The remaining notes are on the crystal's structure and ground state.", "The magnetic order is undecided, since the lowest states are too close to rank with confidence.", "The gap depends on the order: in r²SCAN+U and on the same k-points, another state, with opposed spins and no net moment, has a gap of 0.23 eV.", "The crystal comes out as a metal with its U, which suits insulators: a U favours moments, and an order of charges or orbitals that would open a gap can be missed."]}, "run_times": {"this_property": ["HSE06 single point with band energies, 3 runs (9 atoms, 81 k-points, spin-polarised): from 98 s (bands at 7 k-points) to 3.0 min (bands at 14 k-points) on 16 vCPUs (Intel Xeon), summing to 6.9 min.", "PBEsol+U single point, 6 runs (9 atoms, 3×3×3 k-mesh, spin-polarised): 10 to 26 s each on 4 vCPUs (Intel Xeon), summing to 1.9 min.", "PBEsol+U search for the lowest filling of the orbitals (9 atoms, 3×3×3 k-mesh, spin-polarised, light settings): 9 s on 4 vCPUs (Intel Xeon).", "Together these used 2.0 vCPU-hours."]}}